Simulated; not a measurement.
{"formula": "Ir2ZnSi", "space_group": "P4/mmm", "property": "electric field gradients and quadrupole couplings", "method": {"name": "r²SCAN", "program": "dft", "known_error": "These runs use's own PAW data, which differ from the ground state's."}, "notes": ["The gradients are for atoms at rest. Vzz is the tensor's principal value of largest size. A coupling is the size of eQVzz/h, for the isotope's tabulated quadrupole moment Q (Stone, IAEA, INDC(NDS)-0833, 2021).", "Spin–orbit coupling is left out, which can move the gradients at and beside Ir. In our tests it moved some heavy elements' by next to nothing, and Bi's in Bi₂Se₃ by over half."], "caution": "Some of these results are doubtful; see the notes after them.", "structure": {"cell": {"a": 2.863, "c": 6.51}, "sites": [["Ir", "2g", 0, 0, 0.2788], ["Zn", "1c", 0.5, 0.5, 0], ["Si", "1d", 0.5, 0.5, 0.5]], "relaxed_in": "r²SCAN", "starting_structure": "a calculated one from the Alexandria database"}, "values": {"sites": {"Ir": {"Vzz_1e21_V_per_m2": 10.4, "asymmetry": 0.0, "Vzz_axis": "along c", "isotope": "191Ir", "quadrupole_coupling_size_MHz": 204, "highest_NQR_line_MHz": 102}, "Zn": {"Vzz_1e21_V_per_m2": -0.21, "asymmetry": 0.0, "isotope": "67Zn", "quadrupole_coupling_size_MHz": 0.621, "highest_NQR_line_MHz": 0.186}, "Si": {"Vzz_1e21_V_per_m2": -1.34, "asymmetry": 0.0}}}, "ground_state": {"method": "r²SCAN", "program": "dft", "energy_above_hull_meV_per_atom": 45, "magnetic_order": "none"}, "notes_on_the_results": {"notes": ["By Löwdin's projections in the DFT code, Ir's d orbitals hold 8.27 electrons, and dxy + dx²−y² − (dxz + dyz)/2 − dz² is −0.12, with z along the axis of Vzz. These counts move charge from anions to cations, so they compare only between sites with like neighbours, and to about 0.03 electron. A positive imbalance makes Vzz more positive, but uneven p orbitals, which aren't counted, often outweigh it.", "The gradient at Ir is less sure than the known error says.", "At Zn and Si, a coarser mesh of k-points may change the gradient by up to a quarter, or by 0.04 × 10²¹ V/m² where it is small.", "The remaining notes are on the crystal's structure and ground state.", "Learned potentials relaxed some other structures of this formula and put them higher, and DFT didn't calculate them, so one may still be lower."]}, "run_times": {"this_property": ["r²SCAN single point with electric field gradients (4 atoms, 18,816 k-points): 96 s on 4 vCPUs (Intel Xeon).", "r²SCAN single point with electric field gradients on a coarser k-mesh as a check (4 atoms, 7,056 k-points): 17 s on 4 vCPUs (Intel Xeon).", "r²SCAN single point (4 atoms, 3,920 k-points): 19 s on 4 vCPUs (AMD EPYC).", "Together these used 8.8 vCPU-minutes."]}}